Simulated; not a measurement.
{"formula": "Zr8Pd3Ag", "space_group": "P4/mmm", "property": "relaxed structure and formation energy", "method": {"name": "r²SCAN", "program": "dft", "known_error": "On alloys and other crystals with few anions or none in our tests, it missed measured formation enthalpies by 0.05 eV per atom and volumes by 1.5% on average. Its competing phases and elements may have used any of our builds. Put on one zero, their energies agreed within 0.13 meV per atom in nine of ten, but about one magnetic run in fifty ended in another state."}, "notes": ["A learned potential took the relaxation's first steps, and DFT finished it. No distortion of lower symmetry was looked for, except any that an order of spins or orbitals brings, so the crystal may be unstable against one.", "The hull is built from a list of measured and predicted phases of these elements, in the same method. Most of those were relaxed by a learned potential and then loosely by DFT, which in a few left the potential's cell as it was.", "In our tests the cohesive energies of 22 transition metals missed by 0.4 eV per atom on average, and a compound carries its elements' errors in proportion.", "The states at the Fermi level are averaged over about 0.1 eV.", "A label such as Zr1 counts that element's sites, in the structure's order.", "The formation energy is relative to ω-Zr (lower in r²SCAN than its usual form), fcc Pd (ferromagnetic in r²SCAN, unlike the real metal; the moments lower that metal by about 10 meV per Pd atom) and fcc Ag.", "Our list of phases has no other structure of this formula, so none was compared.", "The relaxed crystal is itself among the listed phases, one from the Materials Project."], "structure": {"cell": {"a": 3.319, "c": 22.165}, "sites": [["Zr", "2g", 0, 0, 0.1683], ["Zr", "2g", 0, 0, 0.322], ["Zr", "2h", 0.5, 0.5, 0.0768], ["Zr", "2h", 0.5, 0.5, 0.4142], ["Pd", "1a", 0, 0, 0], ["Pd", "2h", 0.5, 0.5, 0.2455], ["Ag", "1b", 0, 0, 0.5]], "relaxed_in": "r²SCAN", "before_relaxation": {"source": "a calculated one from the Materials Project", "space_group": "P4/mmm", "cell": {"a": 3.324, "c": 22.101}, "sites": [["Zr", "2g", 0, 0, 0.169], ["Zr", "2g", 0, 0, 0.3227], ["Zr", "2h", 0.5, 0.5, 0.077], ["Zr", "2h", 0.5, 0.5, 0.4149], ["Pd", "1a", 0, 0, 0], ["Pd", "2h", 0.5, 0.5, 0.2464], ["Ag", "1b", 0, 0, 0.5]]}}, "values": {"formation_energy_eV_per_atom": -0.393, "energy_above_hull_meV_per_atom": 0, "cohesive_energy_eV_per_atom": 5.45, "band_gap_eV": 0.0, "states_at_fermi_level_per_eV_per_atom": 0.56, "unenhanced_sommerfeld_coefficient_mJ_per_K2_per_mol_of_atoms": 1.31, "density_g_per_cm3": 7.87, "volume_Å3_per_atom": 20.35, "magnetic_order": "none", "dimensions_of_bonding": 3, "is_polar": false, "nearest_neighbours_Å": {"Zr–Pd": 2.9, "Zr–Ag": 3.02}, "neighbours": {"Zr1, Zr2 and Zr3": "4 Pd at 2.90 Å and 9 Zr at 3.10 to 3.41 Å", "Zr4": "4 Ag at 3.02 Å and 8 Zr (4 at 3.11 and 4 at 3.32 Å)", "Pd1 and Pd2": "8 Zr at 2.90 Å and 4 Pd at 3.32 Å", "Ag": "8 Zr at 3.02 Å and 4 Ag at 3.32 Å [cuboctahedron]"}, "lowest_mixture_of_other_formulas": [{"formula": "Zr2Pd", "space_group": "I4/mmm", "share_of_atoms": 0.5, "formation_energy_eV_per_atom": -0.49, "structure_is_from": "the Materials Project"}, {"formula": "Zr4PdAg", "space_group": "P4/mmm", "share_of_atoms": 0.5, "formation_energy_eV_per_atom": -0.298, "structure_is_from": "OQMD"}], "energy_above_that_mixture_meV_per_atom": 0}, "notes_on_the_results": {"notes": ["No lower state came from starting with parallel or opposed spins."]}, "run_times": {"relaxation_and_ground_state": ["The learned potential PET-MAD, first guess at the structure, which DFT may not use (12 atoms): 12 s on 4 vCPUs (AMD EPYC).", "r²SCAN single point, 12 runs (12 atoms): from 11 s (128 k-points, light settings) to 35 s (128 k-points, spin-polarised, light settings) on 4 vCPUs (AMD EPYC), summing to 4.5 min.", "r²SCAN single point (24 atoms, 81 k-points, spin-polarised, light settings): 19 s on 16 vCPUs (AMD EPYC).", "r²SCAN relaxation (12 atoms, 162 k-points, 5 steps): 14 s on 16 vCPUs (AMD EPYC).", "r²SCAN single point with band energies (12 atoms, 196 k-points, bands at 100 k-points): 13 s on 16 vCPUs (AMD EPYC).", "Together these used 31 vCPU-minutes."]}}